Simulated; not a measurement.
{"formula": "Li6CoO4", "space_group": "P4_2/nmc", "property": "electronic permittivity and Born charges", "method": {"name": "HSE06 perturbation theory, with the ions held, on the structure from r²SCAN+U (U = 2.3 eV on Co), in its magnetic order and averaged over that order's domains", "program": "dft", "known_error": "In our tests of HSE06 on 15 magnetic insulators, beside four in which it gave no value or didn't finish, the electronic permittivity was typically 6% from the measured one, and no crystal's mean error was much over 10%, except in two compounds of Eu, whose values were 20 and 51% too high."}, "notes": ["The indices and the reflectance, at normal incidence, hold well below the gap and above the vibrations, and the polarisability is by Clausius and Mossotti's relation. A single permittivity is a mean over directions, and the single index and the reflectance follow from the mean electronic permittivity. The principal indices are listed lowest first, and the birefringence is their spread.", "Tensors have x along a and y in the plane of a and b, and a Born tensor is that of the atom at its site's listed position, with a row for each direction of the field. An element's sites are numbered in the structure's order.", "The structure's stability wasn't tested in HSE06.", "The remaining notes are on the crystal's structure and ground state.", "In our tests on oxides, the gap in r²SCAN with a U missed measured ones by 0.5 eV on average, and was about as often too wide as too narrow.", "r²SCAN+U can choose the wrong magnetic order, or give one to a crystal that really has none."], "caution": "The crystal's structure or ground state is in some doubt; see the notes after the results.", "values": {"electronic_permittivity": 3.02, "refractive_index": 1.74, "principal_refractive_indices": [1.71, 1.75, 1.75], "birefringence": 0.04, "reflectance_below_the_gap": 0.073, "electronic_polarisability_Å3_per_formula_unit": 9.38, "electronic_permittivity_tensor": [[3.06, 0, 0], [0, 3.06, 0], [0, 0, 2.92]], "born_charges_e": [{"site": "Li1", "mean": 0.96, "tensor": [[0.99, 0, 0], [0, 0.98, 0], [0, 0, 0.92]]}, {"site": "Li2", "mean": 0.98, "tensor": [[0.97, -0.09, 0], [-0.09, 0.97, 0], [0.09, 0.09, 0.99]]}, {"site": "Co", "mean": 1.79, "tensor": [[1.94, 0, 0], [0, 1.94, 0], [0, 0, 1.5]]}, {"site": "O", "mean": -1.91, "tensor": [[-1.72, 0, 0], [0, -2.18, -0.36], [0, -0.26, -1.82]]}]}, "structure": {"origin_choice": 2, "cell": {"a": 6.503, "c": 4.622}, "sites": [["Li", "4d", 0.25, 0.25, 0.2055], ["Li", "8f", 0.5318, 0.4682, 0.25], ["Co", "2a", 0.75, 0.25, 0.75], ["O", "8g", 0.25, 0.0142, 0.4666]], "relaxed_in": "r²SCAN+U (U = 2.3 eV on Co)", "starting_structure": "a calculated one from the Materials Project"}, "ground_state": {"method": "r²SCAN+U", "program": "dft", "energy_above_hull_meV_per_atom": 0, "magnetic_order": "antiferromagnetic"}, "notes_on_the_results": {"notes": ["The remaining notes are on the crystal's structure and ground state.", "The lowest calculated mixture of competing phases rests on the fitted energy of Co, with which that metal's compounds are usually off by 0.1 eV for each of its atoms, and seldom by over 0.3. Alloys and other metal-rich compounds of Co are left out in r²SCAN+U, and one of them might lower the mixture."]}, "run_times": {"this_property": ["HSE06 single point (44 atoms, 2×2×2 k-mesh, spin-polarised): 2.5 min on 16 vCPUs (AMD EPYC).", "HSE06 DFPT permittivity and Born charges with their ground state (44 atoms, 2×2×2 k-mesh, further k-points of its own for the field's response, spin-polarised): 3.1 min on 32 vCPUs (AMD EPYC).", "Together these used 2.3 vCPU-hours."]}}